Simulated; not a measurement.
{"formula": "HoCu3Mn4O12", "space_group": "Im-3", "property": "optical response and colour of a metal", "method": {"name": "r²SCAN+U (U = 3 eV on Cu and 1.7 eV on Mn)", "program": "our DFT code", "known_error": "In our tests on 21 metals, its reflectance near 633 nm missed the measured one by 4 percentage points in the median, but by 19 to 28 in copper, TiN and AuAl₂, and in an earlier test by 38 in VN."}, "notes": ["The spectrum is that of independent particles, without local fields or spin–orbit coupling. The free electrons' damping isn't calculated, but taken as 0.1 eV. The transitions between bands are smeared by 0.1 eV, and their lifetimes, which would smooth peaks and dips, are left out.", "A reflectance is a flat surface's at normal incidence, and the colour is that of its mirror reflection in daylight. They and ε are means over polarisations. The film is free-standing and has that mean ε, and the sunlight is AM1.5G. The sphere is far smaller than the wavelength, and a value for a range is a mean over photon energy.", "These are the figures of the magnetic order that is given, and can change much with that order. The plasma energy and colour can be far off if the moments are false. The 4f electrons of Ho are held in the core, so every transition from or to them is missing.", "The lowest plasmon is taken as the first energy at which ε₁ rises through zero with an ε₂ under 2, or under 5 if that zero is sharp.", "The remaining notes are on the crystal's structure and ground state.", "Ho is calculated as trivalent, with its 4f electrons held in the core, so their moment and levels are left out. Its PAW file is pslibrary's, regenerated with an added f projector that was set by agreement with VASP.", "r²SCAN+U can choose the wrong magnetic order, or give one to a crystal that really has none."], "caution": "The crystal's structure or ground state is in some doubt; see the notes after the results.", "structure": {"cell": {"a": 7.251}, "sites": [["Ho", "2a", 0, 0, 0], ["Cu", "6b", 0, 0.5, 0.5], ["Mn", "8c", 0.25, 0.25, 0.25], ["O", "24g", 0, 0.1777, 0.2967]], "relaxed_in": "r²SCAN+U (U = 3 eV on Cu and 1.7 eV on Mn)", "starting_structure": "a calculated one from the Materials Project"}, "values": {"unscreened_plasma_energy_of_free_electrons_eV": 2.06, "lowest_plasmon_eV": null, "interband_onset_eV": null, "reflectance_percent": {"450 nm": 28, "550 nm": 22, "633 nm": 24, "650 nm": 25}, "permittivity_at_633_nm": {"ε1": 6.7, "ε2": 4.1}, "interband_ε2": {"0.5 eV": 4.4, "0.75 eV": 2.1, "1 eV": 1.5, "1.25 eV": 1.4, "1.5 eV": 1.4, "2 eV": 3.9, "3 eV": 6.0, "5 eV": 6.2}, "colour_CIELAB": {"L*": 55, "a*": 4, "b*": -7, "C*": 8}, "sunlight_absorbed_by_an_opaque_piece_percent": 75, "daylight_through_a_10_nm_film_percent": 67, "absorption_of_a_small_sphere_in_water_um2_per_um3": {"400 to 700 nm": 7.6, "700 to 1350 nm": 3.4}, "mean_interband_ε2_from_800_to_2500_nm": 1.9}, "ground_state": {"method": "r²SCAN+U", "program": "our DFT code", "energy_above_hull_meV_per_atom": 6, "magnetic_order_without_4f_moments": "ferrimagnetic"}, "notes_on_the_results": {"notes": ["The mean ε₁ first rises through zero at 0.83 eV, but with an ε₂ of 2.4 that is too damped to count as a plasmon. With such a loss a zero counts only if its width is under a fifth of its energy, and this one's width is 0.23 eV, which depends on the assumed damping. The mean ε has no plasmon up to 24 eV.", "Up to 8 eV, the mean ε₂ of the transitions between bands has local peaks of 4.1 at 1.9 eV and 8.0 at 4.4 eV. It is already over 1 at 0.3 eV, the lowest energy that is looked at, so no onset is given.", "Between 0.5 and 5 eV, a small sphere of it in water absorbs with its most prominent peak at 0.73 eV, where its cross-section for each volume is 22 μm² per μm³ and ε is −2.5 + 3.3i. By 5 eV that cross-section has risen further, to 56. The sphere's plasmon needs ε₁ near −3.5 and a small ε₂.", "The remaining notes are on the crystal's structure and ground state.", "The ground state's Fermi level lies about 0.6 eV above a gap of about 0.4 eV, with 1 electron between them for every 20 atoms.", "The crystal comes out as a metal with its U, which suits insulators: a U favours moments, and an order of charges or orbitals that would open a gap can be missed."]}, "run_times": {"this_property": ["Our DFT code, r²SCAN+U single point with independent-particle optics (20 atoms, 8×8×8 k-mesh, 91 empty bands, spin-polarised): 39 min on 16 vCPUs (AMD EPYC)."]}}